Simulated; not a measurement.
{"material": "amorphous Si₅₉Al₃₂Ti₉ oxide", "family": "silicate glasses and oxynitrides", "design": {"base": "Si", "second": "Al", "second_percent": 32, "third": "Ti", "third_percent": 9, "fourth": null, "fourth_percent": 0, "nitrogen": 0}, "nominal_atomic_percent": {"Al": 11.27, "O": 64.79, "Si": 20.77, "Ti": 3.17}, "method": "One cell of this glass, which learned potentials quenched from the melt and DFT then relaxed. One cell's values scatter about the glass's. Springs kept the hot anions from pairing. So fast a quench leaves more disorder than a real glass has, and the composition may really crystallise or unmix. VASP then calculated the cells in r²SCAN+rVV10 at one k-point, without spin. A cell counts as relaxed if no force is over 0.15 eV/Å. A learned potential proposes how the ions follow a strain or a field, and directions in which it slides are pinned. That can leave one cell's modulus a fifth too high. The moduli are Voigt's averages, an upper bound. Neighbours are counted within 1.32 times the cation's usual distance to its three nearest anions, and their means are over the cations. The mean bond length averages each kind of bond's median. The formation energy is from the elements' crystals and molecules, whose runs had their own cutoff and k-meshes, with no correction. The electrons' responses are plain r²SCAN's. The spectrum is of independent electrons on a finer mesh, with the empty bands raised by HSE06's shift. Tauc's line is fitted where α is 30,000 to 100,000 per cm, and no gap is given where it ends well below the cells' lowest transitions. The index is at 633 nm, from ε∞ in a finite field, with that spectrum's dispersion.", "check_against_measurements": {"summary": "Against measurements on dense films and bulk glasses of oxides and oxynitrides, this method's mean error, and its root-mean-square error in a change, were: density 1% low and 5% (45 cases); Young's modulus 18% low and 21% (29 cases); index 1% high and 3% (34 cases); dielectric constant κ 3% low and 37% (76 cases); Tauc gap 13% low and 23% (31 cases, and 1 with no value). Over amorphous materials of all sorts, they were 1% high and 2% for 50 bond lengths, and 1% high and 13% for 53 coordination numbers. No formation energy or thermal conductivity was compared.", "properties": {"density": {"bar": "met", "least_change_taken_as_resolved": "12%"}, "Young's modulus": {"bar": "missed, with an error in a change of 21% (23% among films), against a bar of 11% and 64% for predicting no change", "least_change_taken_as_resolved": "26%"}, "refractive index": {"bar": "missed, with an error in a change of 4.1% among films, against a bar of 3.5% and 19% for predicting no change", "least_change_taken_as_resolved": "7%"}, "dielectric constant κ": {"bar": "missed, with an error in a change of 37% (45% among films), against a bar of 15% and 90% for predicting no change", "least_change_taken_as_resolved": "45%"}, "Tauc gap": {"bar": "missed, with an error in a change of 23%, against a bar of 9% and 39% for predicting no change", "least_change_taken_as_resolved": "26%"}, "mean bond length": {"bar": "missed, with an error in a change of 2.7% among films, against a bar of 2% and 22% for predicting no change", "least_change_taken_as_resolved": "4%"}, "mean coordination number": {"bar": "missed, with an error in a change of 13% (15% among films), against a bar of 10% and 69% for predicting no change", "least_change_taken_as_resolved": "17%"}}}, "atoms_in_the_cell": {"Al": 12, "O": 66, "Si": 21, "Ti": 3}, "density_g_per_cm3": 2.386, "youngs_modulus_gpa": 63.551, "mean_coordination": 4.056, "mean_bond_length_angstrom": 1.697, "formation_energy_ev_per_atom": -3.0, "bulk_modulus_gpa": 34.803, "shear_modulus_gpa": 26.576, "failures": [], "structure_from_the_learned_potential": {"cubic_cell_side_angstrom": 11.385, "positions_angstrom": {"Al": [[7.644, 2.609, 3.92], [0.143, 11.005, 9.005], [7.399, 5.599, 3.026], [0.944, 9.008, 10.541], [4.829, 4.176, 3.536], [7.266, 2.503, 10.702], [0.663, 2.8, 6.664], [4.478, 1.649, 4.336], [8.929, 6.657, 7.933], [3.278, 9.742, 9.156], [1.662, 3.378, 3.621], [10.816, 8.442, 6.843]], "O": [[7.401, 0.06, 5.214], [4.252, 11.135, 9.569], [1.479, 4.0, 5.412], [7.855, 6.71, 6.584], [1.234, 7.79, 9.326], [5.886, 2.571, 3.57], [9.115, 1.719, 3.623], [5.863, 3.859, 7.91], [6.26, 3.821, 10.473], [8.658, 10.084, 3.243], [0.515, 1.169, 6.142], [3.277, 6.222, 1.012], [6.592, 0.87, 10.196], [3.421, 2.969, 3.668], [10.859, 6.155, 10.499], [0.474, 2.156, 3.578], [7.618, 2.635, 5.683], [3.844, 3.278, 9.518], [8.439, 8.496, 10.871], [3.716, 0.146, 4.039], [10.637, 10.701, 4.81], [8.94, 4.954, 0.588], [8.501, 2.066, 9.323], [10.681, 0.158, 2.317], [10.711, 9.741, 10.119], [5.187, 11.192, 0.78], [3.408, 5.576, 3.698], [10.74, 6.623, 7.564], [9.273, 8.389, 8.356], [9.376, 0.811, 6.71], [6.984, 0.81, 7.594], [1.755, 2.502, 7.999], [1.59, 7.249, 2.849], [7.924, 2.471, 0.861], [4.773, 2.046, 6.044], [11.013, 10.345, 7.408], [1.79, 9.924, 3.102], [3.305, 9.128, 7.57], [3.638, 8.432, 10.352], [2.923, 6.79, 6.269], [5.824, 5.244, 2.629], [4.595, 5.718, 9.573], [10.355, 2.844, 1.638], [6.262, 9.674, 10.292], [3.502, 4.172, 7.145], [8.597, 5.638, 9.309], [8.277, 4.061, 2.914], [9.64, 8.307, 5.589], [4.212, 9.393, 2.508], [1.194, 8.752, 0.776], [3.369, 9.044, 4.99], [7.117, 8.84, 4.98], [6.666, 9.094, 1.422], [6.211, 10.821, 3.231], [1.509, 4.612, 2.387], [1.042, 8.491, 6.238], [10.933, 1.186, 9.305], [6.059, 7.177, 11.259], [8.2, 6.733, 3.94], [4.977, 4.587, 5.342], [10.565, 3.231, 7.581], [8.558, 10.724, 9.3], [10.203, 3.665, 10.154], [10.879, 8.917, 2.78], [1.66, 10.373, 9.623], [1.767, 4.956, 8.938]], "Si": [[4.978, 3.517, 6.6], [10.756, 0.092, 6.192], [1.039, 8.694, 2.355], [3.276, 10.029, 3.718], [6.871, 8.551, 11.304], [7.864, 1.164, 6.251], [9.593, 5.15, 10.474], [2.412, 5.939, 2.37], [8.938, 3.559, 1.456], [5.535, 10.117, 1.968], [9.205, 9.28, 9.683], [10.245, 10.305, 3.289], [7.73, 0.631, 8.969], [5.185, 4.226, 9.38], [5.441, 11.038, 10.578], [2.627, 8.452, 6.301], [7.377, 10.225, 4.189], [2.644, 3.677, 8.518], [8.212, 7.632, 5.29], [10.53, 1.704, 2.821], [10.187, 2.555, 8.982]], "Ti": [[0.509, 6.26, 8.995], [4.261, 6.89, 10.952], [3.031, 5.229, 5.529]]}}, "structure_relaxed_by_dft": {"cubic_cell_side_angstrom": 11.372, "positions_angstrom": {"Al": [[7.642, 2.614, 3.929], [0.152, 10.987, 8.989], [7.384, 5.604, 2.99], [0.956, 8.986, 10.517], [4.827, 4.164, 3.527], [7.261, 2.504, 10.701], [0.661, 2.795, 6.657], [4.481, 1.637, 4.341], [8.909, 6.636, 7.91], [3.289, 9.73, 9.137], [1.666, 3.361, 3.62], [10.79, 8.431, 6.829]], "O": [[7.369, 0.09, 5.204], [4.262, 11.126, 9.533], [1.482, 3.984, 5.407], [7.83, 6.699, 6.566], [1.247, 7.78, 9.292], [5.887, 2.563, 3.58], [9.107, 1.722, 3.625], [5.871, 3.861, 7.903], [6.257, 3.825, 10.473], [8.633, 10.081, 3.253], [0.523, 1.158, 6.151], [3.276, 6.213, 1.013], [6.594, 0.87, 10.194], [3.423, 2.96, 3.676], [10.84, 6.176, 10.472], [0.477, 2.138, 3.584], [7.626, 2.656, 5.692], [3.848, 3.284, 9.515], [8.437, 8.485, 10.87], [3.701, 0.141, 4.048], [10.636, 10.688, 4.795], [8.935, 4.956, 0.595], [8.504, 2.069, 9.325], [10.652, 0.154, 2.295], [10.711, 9.711, 10.094], [5.169, 11.179, 0.772], [3.412, 5.563, 3.697], [10.72, 6.615, 7.536], [9.256, 8.367, 8.344], [9.362, 0.797, 6.697], [6.977, 0.823, 7.597], [1.755, 2.499, 7.991], [1.59, 7.241, 2.85], [7.927, 2.466, 0.869], [4.775, 2.035, 6.045], [10.992, 10.322, 7.4], [1.772, 9.915, 3.097], [3.315, 9.098, 7.559], [3.646, 8.438, 10.352], [2.899, 6.763, 6.279], [5.813, 5.222, 2.595], [4.594, 5.731, 9.546], [10.355, 2.85, 1.642], [6.26, 9.661, 10.282], [3.507, 4.161, 7.136], [8.582, 5.626, 9.295], [8.268, 4.067, 2.924], [9.606, 8.313, 5.581], [4.194, 9.379, 2.503], [1.196, 8.74, 0.769], [3.353, 9.01, 4.973], [7.081, 8.849, 4.991], [6.65, 9.086, 1.423], [6.188, 10.822, 3.223], [1.509, 4.6, 2.391], [1.034, 8.483, 6.235], [10.929, 1.18, 9.306], [6.06, 7.155, 11.251], [8.155, 6.752, 3.913], [4.979, 4.579, 5.33], [10.549, 3.228, 7.573], [8.558, 10.708, 9.286], [10.208, 3.672, 10.151], [10.853, 8.898, 2.767], [1.67, 10.352, 9.599], [1.761, 4.954, 8.921]], "Si": [[4.988, 3.51, 6.593], [10.746, 0.084, 6.182], [1.03, 8.68, 2.349], [3.26, 10.013, 3.716], [6.865, 8.537, 11.296], [7.851, 1.174, 6.253], [9.583, 5.154, 10.463], [2.413, 5.93, 2.373], [8.934, 3.562, 1.468], [5.515, 10.108, 1.965], [9.198, 9.262, 9.67], [10.223, 10.29, 3.279], [7.731, 0.634, 8.967], [5.19, 4.235, 9.372], [5.439, 11.03, 10.559], [2.621, 8.43, 6.294], [7.346, 10.228, 4.192], [2.647, 3.676, 8.511], [8.178, 7.635, 5.279], [10.519, 1.699, 2.819], [10.183, 2.553, 8.984]], "Ti": [[0.501, 6.258, 8.965], [4.261, 6.882, 10.939], [3.027, 5.212, 5.525]]}}, "run_times": ["melt and quench on the learned potential PET-MAD-S 1.6, 3 runs (102 atoms): 4,307 to 4,363 s each on 4 vCPUs (AMD EPYC).", "r²SCAN+rVV10 relaxation in VASP, 6 runs (97 to 102 atoms): 253 to 1,231 s each on 16 vCPUs (AMD EPYC, Intel Xeon).", "r²SCAN response to a field in VASP, 4 runs (100 to 102 atoms): 703 to 1,013 s each on 16 vCPUs (Intel Xeon).", "r²SCAN response to a field in VASP (again, by damped steps, as the Born charges had missed their sum rule), 3 runs (102 atoms): 1,058 to 3,165 s each on 16 vCPUs (AMD EPYC, Intel Xeon).", "r²SCAN+rVV10 force constants in VASP, 4 runs (100 to 102 atoms): 475 to 789 s each on 16 vCPUs (Intel Xeon).", "r²SCAN+rVV10 elastic constants in VASP, 6 runs (97 to 102 atoms): 784 to 1,452 s each on 16 vCPUs (AMD EPYC, Intel Xeon).", "HSE06 levels in VASP, 4 runs (100 to 102 atoms): 109 to 209 s each on 16 vCPUs (AMD EPYC, Intel Xeon).", "r²SCAN optical spectrum in VASP, 4 runs (100 to 102 atoms): 486 to 738 s each on 16 vCPUs (AMD EPYC, Intel Xeon).", "melt and quench on the learned potential PET-MAD-S 1.6 (with VASP's single points, to correct its pressure), 3 runs (97 to 102 atoms): 5,344 to 5,650 s each on 4 vCPUs (AMD EPYC)."]}